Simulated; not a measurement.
{"formula": "BaZrSi3O9", "space_group": "P-6c2", "property": "band gap under pressure", "method": {"name": "r²SCAN, from cells of slightly less and more volume with the shape and atoms relaxed, at 0 K", "program": "dft", "known_error": "In our tests of r²SCAN on nine mostly stiff crystals without moments, the gap's dE/d ln V was on average 1.0 eV from the measured one and its dE/dP 7 meV per GPa, though a soft crystal's error per GPa can be many times that."}, "notes": ["The remaining notes are on the crystal's structure and ground state.", "The gap in r²SCAN is typically 20 to 30% too narrow, by our tests."], "values": {"gap_slope_with_pressure_meV_per_GPa": 48.0, "gap_slope_with_log_volume_eV": -5.26, "least_direct_gap_slope_with_log_volume_eV": -5.71, "hydrostatic_bulk_modulus_GPa": 109}, "structure": {"cell": {"a": 6.785, "c": 10.059}, "sites": [["Ba", "2a", 0, 0, 0], ["Zr", "2c", "1/3", "2/3", 0], ["Si", "6k", 0.4436, 0.054, 0.25], ["O", "6k", 0.4213, 0.2842, 0.25], ["O", "12l", 0.0857, 0.4061, 0.117]], "relaxed_in": "r²SCAN", "starting_structure": "a calculated one from the Materials Project"}, "ground_state": {"method": "r²SCAN", "program": "dft", "energy_above_hull_meV_per_atom": 0, "band_gap_eV": 5.38, "magnetic_order": "none"}, "notes_on_the_results": {"notes": ["With 2% less and more volume (steps of 0.02 in ln V), and the shape and atoms relaxed, the pressure changes by +2.29 and −2.08 GPa, which is a bulk modulus of 109 GPa. Each 1% of volume changes a by 0.36% and c by 0.27%.", "The r²SCAN gap changes by +102 meV when squeezed and by −109 meV when stretched, so dE/d ln V is −5.26 eV and dE/dP is 48.0 meV per GPa.", "The least direct gap changes by +113 meV when squeezed and by −115 meV when stretched, so its dE/d ln V is −5.71 eV and its dE/dP is 52.2 meV per GPa."]}, "run_times": {"this_property": ["r²SCAN relaxation in a fixed cell, 5 runs (28 atoms, 144 k-points): from 19 s (2 steps) to 33 s (5 steps) on 16 vCPUs (AMD EPYC), summing to 2.0 min.", "r²SCAN single point with band energies, 3 runs (28 atoms, 48 k-points, bands at 35 k-points): 17 to 19 s each on 16 vCPUs (AMD EPYC), summing to 55 s.", "Together these used 47 vCPU-minutes."]}}